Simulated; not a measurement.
{"series": "Hf(cyclo[C(CH2)CHCHCHCH])(CH3O)(MeCp)(CH3)* → Hf(CH3O)(MeCp)(CH3)* + cyclo[C(CH2)CHCHCHCH]* (MeCp is methylcyclopentadienyl, C6H7), on the clean faces of conductors", "what_changes": "the face", "about": "These values are gathered from the members' own records, and the series may have further members that aren't given here. A pair of members is compared in the methods that have both. The methods disagree on it if two put it in opposite orders, each by more than any stated margin, and it's otherwise too close to tell if one is within that margin. Signs are counted likewise. A percentage is null where the mean size is within the margin. Agreement between methods doesn't show that they're right.", "quantities": [{"quantity": "the reaction's energy, in eV", "methods_and_checks": ["Plane-wave PAW DFT. rev-vdW-DF2 made the structures and vibrations, from starts that learned potentials proposed, and r²SCAN+rVV10, optB88-vdW and RPBE are single points on those structures. optB88-vdW is close kin to rev-vdW-DF2, so their agreement shows little, and RPBE has no dispersion, so it binds large fragments too weakly. A star marks what is adsorbed. Each fragment is alone in its cell on a clean face, where a film that grows is crowded and rough. Energies are electronic, with no zero-point energy unless they say so. Against 9 binding energies of H, O and small molecules on Ru, Rh and Ir, derived from measurements, the mean absolute error was 0.33 eV (29% of the mean size) in rev-vdW-DF2, 0.49 (43%) in r²SCAN+rVV10, 0.33 (29%) in optB88-vdW and 0.29 (25%) in RPBE. In rev-vdW-DF2, all of them were too strong. RPBE's error is mostly that of NH₃ and two alkanes, which it binds too weakly or not at all. In rev-vdW-DF2, 7 differences between them of over 0.2 eV (0.61 on average) were 25% off, and 100% had the right sign. So rev-vdW-DF2 missed our pass mark (0.2 eV and 25%, with differences under 50% off and 85% right in sign). Trends between faces are barely tested. No measured case had a halogen, a precursor or a large ligand, or was on Mo or a compound. In all 26 whole reactions that were checked against tabulated enthalpies (of metal halides, carbonyls and RuO₄), all four methods put the way from the gaseous precursor to the film too far uphill, by a mean 1.6 to 1.9 eV a molecule (47% to 57% of the mean size). Their spread doesn't show this error, and how it's shared among the steps is unknown."], "members": [{"member": "HfN(100)", "note": "Hf(cyclo[C(CH2)CHCHCHCH])(CH3O)(MeCp)(CH3)* has a ring that lies on the slab, and holds its Hf by only one carbon, so it's well on the way to splitting.", "rev-vdW-DF2": -0.11, "r²SCAN+rVV10": -0.09, "optB88-vdW": -0.12, "RPBE": -0.58}, {"member": "HfSi(210)", "note": "Hf(cyclo[C(CH2)CHCHCHCH])(CH3O)(MeCp)(CH3)* has a ring that lies on the slab, and holds its Hf by only one carbon, so it's well on the way to splitting.", "rev-vdW-DF2": -0.92, "r²SCAN+rVV10": -0.93, "optB88-vdW": -0.84, "RPBE": -1.02}], "agreement": {"margin": 0.05, "all methods but RPBE": {"on_each_member's_sign": {"agree": 2, "disagree": 0}, "on_each_pair's_order": {"agree": 1, "disagree": 0}}, "all methods": {"on_each_member's_sign": {"agree": 2, "disagree": 0}, "on_each_pair's_order": {"agree": 1, "disagree": 0}}, "r²SCAN+rVV10 against rev-vdW-DF2": {"on_each_member's_sign": {"agree": 2, "disagree": 0}, "on_each_pair's_order": {"agree": 1, "disagree": 0}, "mean_difference": 0.005, "mean_absolute_difference_as_percent_of_the_mean_size": 2.9, "mean_absolute_difference_in_changes_between_members_as_percent_of_their_mean_size": 3.7}, "optB88-vdW against rev-vdW-DF2": {"on_each_member's_sign": {"agree": 2, "disagree": 0}, "on_each_pair's_order": {"agree": 1, "disagree": 0}, "mean_difference": 0.035, "mean_absolute_difference_as_percent_of_the_mean_size": 8.7, "mean_absolute_difference_in_changes_between_members_as_percent_of_their_mean_size": 11.1}, "RPBE against rev-vdW-DF2": {"on_each_member's_sign": {"agree": 2, "disagree": 0}, "on_each_pair's_order": {"agree": 1, "disagree": 0}, "mean_difference": -0.285, "mean_absolute_difference_as_percent_of_the_mean_size": 55.3, "mean_absolute_difference_in_changes_between_members_as_percent_of_their_mean_size": 45.7}}}, {"quantity": "the barrier, as the rise from the reactants to the highest of them, the top and the products, in eV", "methods_and_checks": ["Plane-wave PAW DFT. rev-vdW-DF2 made the structures and vibrations, from starts that learned potentials proposed, and r²SCAN+rVV10, optB88-vdW and RPBE are single points on those structures. optB88-vdW is close kin to rev-vdW-DF2, so their agreement shows little, and RPBE has no dispersion, so it binds large fragments too weakly. A star marks what is adsorbed. Each fragment is alone in its cell on a clean face, where a film that grows is crowded and rough. Energies are electronic, with no zero-point energy unless they say so. Against 15 barriers of small molecules on Ru, Rh, Ir and NiAl, derived from measurements (three are those of functionals that match molecular beams, one of them RPBE), the mean absolute error was 0.41 eV (46% of the mean size) in rev-vdW-DF2, 0.50 (55%) in r²SCAN+rVV10, 0.35 (39%) in optB88-vdW and 0.16 (18%) in RPBE. On average rev-vdW-DF2 put the 7 from the gas 0.56 eV (77%) too low, the 5 splittings on the surface 0.29 eV (31%) too low and the 3 recombinations 0.28 eV (22%) too high. In rev-vdW-DF2, 29 differences between them of over 0.2 eV (0.87 on average) were 58% off, and 86% had the right sign. So rev-vdW-DF2 missed our pass mark (0.2 eV and 25%, with differences under 50% off and 85% right in sign). RPBE met it. Trends between faces are barely tested. No measured case had a halogen, a precursor or a large ligand, or was on Mo or a silicide. In all 26 whole reactions that were checked against tabulated enthalpies (of metal halides, carbonyls and RuO₄), all four methods put the way from the gaseous precursor to the film too far uphill, by a mean 1.6 to 1.9 eV a molecule (47% to 57% of the mean size). Their spread doesn't show this error, and how it's shared among the steps is unknown."], "members": [{"member": "HfN(100)", "note": "Hf(cyclo[C(CH2)CHCHCHCH])(CH3O)(MeCp)(CH3)* has a ring that lies on the slab, and holds its Hf by only one carbon, so it's well on the way to splitting. On a rigid slab the saddle has no imaginary mode, so its lowest one is left out of the rates.", "rev-vdW-DF2": 0.42, "r²SCAN+rVV10": 0.46, "optB88-vdW": 0.39, "RPBE": 0.28}, {"member": "HfSi(210)", "note": "Hf(cyclo[C(CH2)CHCHCHCH])(CH3O)(MeCp)(CH3)* has a ring that lies on the slab, and holds its Hf by only one carbon, so it's well on the way to splitting.", "rev-vdW-DF2": 0.45, "r²SCAN+rVV10": 0.52, "optB88-vdW": 0.53, "RPBE": 0.58}], "agreement": {"margin": 0.05, "all methods but RPBE": {"on_each_member's_sign": {"agree": 2, "disagree": 0}, "on_each_pair's_order": {"agree": 0, "disagree": 0, "too_close_to_tell": 1}}, "all methods": {"on_each_member's_sign": {"agree": 2, "disagree": 0}, "on_each_pair's_order": {"agree": 0, "disagree": 0, "too_close_to_tell": 1}}, "r²SCAN+rVV10 against rev-vdW-DF2": {"on_each_member's_sign": {"agree": 2, "disagree": 0}, "on_each_pair's_order": {"agree": 0, "disagree": 0, "too_close_to_tell": 1}, "mean_difference": 0.055, "mean_absolute_difference_as_percent_of_the_mean_size": 12.6, "mean_absolute_difference_in_changes_between_members_as_percent_of_their_mean_size": null}, "optB88-vdW against rev-vdW-DF2": {"on_each_member's_sign": {"agree": 2, "disagree": 0}, "on_each_pair's_order": {"agree": 0, "disagree": 0, "too_close_to_tell": 1}, "mean_difference": 0.025, "mean_absolute_difference_as_percent_of_the_mean_size": 12.6, "mean_absolute_difference_in_changes_between_members_as_percent_of_their_mean_size": null}, "RPBE against rev-vdW-DF2": {"on_each_member's_sign": {"agree": 2, "disagree": 0}, "on_each_pair's_order": {"agree": 0, "disagree": 0, "too_close_to_tell": 1}, "mean_difference": -0.005, "mean_absolute_difference_as_percent_of_the_mean_size": 31.0, "mean_absolute_difference_in_changes_between_members_as_percent_of_their_mean_size": null}}}]}